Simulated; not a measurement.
{"formula": "Ni4Pt5", "space_group": "I4/mmm", "property": "magnetic moments under pressure", "method": {"name": "r²SCAN, from cells of slightly less and more volume with the shape and atoms relaxed, at 0 K", "program": "dft", "known_error": "In our tests of r²SCAN on three strongly magnetic metals, the net moment's fall with pressure was within 12% of the measured one in two of them, but three times too small in YFe₂, and in 29 crystals whose d ln m/d ln V was 1 or more, another meta-GGA found no magnetic order in half, and typically differed by a factor of two in the rest."}, "notes": ["The values leave out spin–orbit coupling.", "The remaining notes are on the crystal's structure and ground state.", "r²SCAN can give a metal moments that are too large, or that the real one lacks, and can choose the wrong order."], "structure": {"cell": {"a": 7.958, "c": 3.851}, "sites": [["Ni", "8i", 0.344, 0, 0], ["Pt", "2a", 0, 0, 0], ["Pt", "8h", 0.3288, 0.3288, 0]], "relaxed_in": "r²SCAN", "starting_structure": "a calculated one from the Alexandria database"}, "values": {"log_moment_slope_with_log_volume": 0.93, "hydrostatic_bulk_modulus_GPa": 226}, "ground_state": {"method": "r²SCAN", "program": "dft", "energy_above_hull_meV_per_atom": 52, "magnetic_order": "ferromagnetic"}, "notes_on_the_results": {"notes": ["With 2% less and more volume (steps of 0.02 in ln V), and the shape and atoms relaxed, in the same magnetic order, the pressure changes by +4.76 and −4.29 GPa, which is a bulk modulus of 226 GPa. Each 1% of volume changes a by 0.34% and c by 0.32%.", "The integral of the spin density's size, which is 0.62 μB per atom, changes by −1.85% when squeezed and by +1.89% when stretched, so d ln m/d ln V is 0.93. The net moment changes by −0.081 and +0.086 μB per formula unit.", "The remaining notes are on the crystal's structure and ground state.", "Another structure of this formula, one from Alexandria in space group C2/m, lies 12 meV per atom below the crystal."]}, "run_times": {"this_property": ["r²SCAN relaxation in a fixed cell, 7 runs (9 atoms, 1,029 k-points, spin-polarised): from 20 s (1 step) to 36 s (3 steps) on 16 vCPUs (AMD EPYC), summing to 3.0 min."]}}